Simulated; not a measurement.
{"formula": "Ca2IrCuGa", "space_group": "Imm2", "property": "electric field gradients and quadrupole couplings", "method": {"name": "r²SCAN", "program": "dft", "known_error": "These runs use's own PAW data, which differ from the ground state's."}, "notes": ["The gradients are for atoms at rest. Vzz is the tensor's principal value of largest size. A coupling is the size of eQVzz/h, for the isotope's tabulated quadrupole moment Q (Stone, IAEA, INDC(NDS)-0833, 2021).", "Spin–orbit coupling is left out, which can move the gradients at and beside Ir. In our tests it moved some heavy elements' by next to nothing, and Bi's in Bi₂Se₃ by over half."], "caution": "Some of these results are doubtful; see the notes after them.", "structure": {"cell": {"a": 4.197, "b": 9.019, "c": 5.404}, "sites": [["Ca", "4d", 0, 0.3053, 0], ["Ir", "2a", 0, 0, 0.2544], ["Cu", "2a", 0, 0, 0.7426], ["Ga", "2b", 0, 0.5, 0.5118]], "relaxed_in": "r²SCAN", "starting_structure": "a calculated one from the Open Quantum Materials Database"}, "values": {"sites": {"Ca": {"Vzz_1e21_V_per_m2": -3.48, "asymmetry": 0.75, "isotope": "43Ca", "quadrupole_coupling_size_MHz": 3.43, "highest_NQR_line_MHz": 0.691}, "Ir": {"Vzz_1e21_V_per_m2": -22.9, "asymmetry": 0.75, "Vzz_axis": "along c (towards a neighbouring Cu)", "isotope": "191Ir", "quadrupole_coupling_size_MHz": 452, "highest_NQR_line_MHz": 246}, "Cu": {"Vzz_1e21_V_per_m2": -8.52, "asymmetry": 0.54, "isotope": "63Cu", "quadrupole_coupling_size_MHz": 45.3, "highest_NQR_line_MHz": 23.8}, "Ga": {"Vzz_1e21_V_per_m2": 10.7, "asymmetry": 0.52, "isotope": "69Ga", "quadrupole_coupling_size_MHz": 44.3, "highest_NQR_line_MHz": 23.2}}}, "ground_state": {"method": "r²SCAN", "program": "dft", "energy_above_hull_meV_per_atom": 0, "magnetic_order": "none"}, "notes_on_the_results": {"notes": ["By Löwdin's projections in the DFT code, Ir's d orbitals hold 8.27 electrons, and dxy + dx²−y² − (dxz + dyz)/2 − dz² is +0.07, with z along the axis of Vzz. These counts move charge from anions to cations, so they compare only between sites with like neighbours, and to about 0.03 electron. A positive imbalance makes Vzz more positive, but uneven p orbitals, which aren't counted, often outweigh it.", "The gradient at Ir is less sure than the known error says.", "At Ca, Cu and Ga, a coarser mesh of k-points may change the gradient by up to a quarter, or by 0.04 × 10²¹ V/m² where it is small."]}, "run_times": {"this_property": ["r²SCAN single point with electric field gradients (5 atoms, 3,645 k-points): 60 s on 4 vCPUs (Intel Xeon).", "r²SCAN single point with electric field gradients on a coarser k-mesh as a check (5 atoms, 1,920 k-points): 72 s on 4 vCPUs (Intel Xeon).", "r²SCAN single point (5 atoms, 864 k-points): 35 s on 4 vCPUs (AMD EPYC).", "Together these used 11 vCPU-minutes."]}}